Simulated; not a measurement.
{"formula": "Sc2(HPO3)3", "space_group": "P6_3/m", "property": "surface energy and band edges", "of": {"face": "(1 1 -2 2)", "termination": "H (out of H2O2), with O at 0.17 Å, O (out of PO) at 0.28 Å, HO (out of HPO) at 0.54 Å, Sc2PO at 0.69 Å, O at 1.05 Å, P (out of HPO) at 1.44 Å, P (out of PO) at 1.61 Å, HO2 (out of H2O2) at 1.89 Å and 2 O at 2.18 Å beneath it as cut"}, "method": {"name": "r²SCAN on a slab, with HSE06 for the band edges that are marked so", "program": "dft", "known_error": "In our tests on ten faces, ionisation energies were on average 0.4 eV off in HSE06 and 0.8 in r²SCAN, and up to 1.1 and 1.7 too low (MgO), and seven faces' affinities 0.3 and 0.4 eV off on average, and up to 0.9 and 1.2; the surface energy is untested."}, "notes": ["The band edges are the crystal's own, and leave out the face's states in the gap.", "The cut isn't flat, but goes round some atoms.", "The cut breaks 7.3 Sc–O (2.19 Å) bonds per nm², for the two new faces together.", "The slab is bare and stoichiometric. A learned potential (PET-OMat) chose its cut and starting positions, from which r²SCAN relaxed it, with its middle held. A reconstruction may have been missed.", "The remaining notes are on the crystal's structure and ground state.", "The gap in r²SCAN is typically 20 to 30% too narrow, by our tests."], "values": {"surface_energy_J_per_m2": 0.42, "ionisation_energy_eV": 7.35, "electron_affinity_eV": 2.02, "ionisation_energy_hse06_eV": 8.15, "electron_affinity_hse06_eV": 1.38, "gap_at_face_eV": 4.66, "filled_surface_states_above_valence_top_eV": 0.51, "empty_surface_states_below_conduction_bottom_eV": 0.16, "tensile_surface_stress_averaged_over_directions_N_per_m": 0.1, "outer_atoms_move_out_from_slab_middle_A": {"H": 0.1}}, "structure": {"cell": {"a": 8.375, "c": 7.716}, "sites": [["Sc", "4f", "1/3", "2/3", 0.0459], ["H", "6h", 0.0076, 0.1766, 0.25], ["P", "6h", 0.355, 0.0421, 0.25], ["O", "6h", 0.139, 0.4997, 0.25], ["O", "12i", 0.1511, 0.7118, 0.5853]], "relaxed_in": "r²SCAN", "starting_structure": "a measured one from the Crystallography Open Database", "slab": {"atoms": 204, "thickness_A": 17.0, "surface_cell": {"a": 11.39, "b": 14.51, "gamma": 90.0}}}, "ground_state": {"method": "r²SCAN", "program": "dft", "energy_above_hull_meV_per_atom": 8, "magnetic_order": "none"}, "run_times": {"this_property": ["The learned potential PET-OMat, first guess at the structure, which DFT may not use (34 atoms): 9 s on 4 vCPUs (Intel Xeon).", "The learned potential PET-OMat, screening and relaxations of candidate slabs, 5 runs: from 12 s (at most 128 atoms) to 26 min (at most 200 atoms, 8 faces) on 16 vCPUs (AMD EPYC), summing to 50 min.", "r²SCAN relaxation in a fixed cell, 6 runs (cell with vacuum): from 21 s (68 atoms, 6 k-points, 6 steps) to 3.2 min (204 atoms, 4 k-points, 8 steps) on 16 vCPUs (AMD EPYC), summing to 7.3 min.", "r²SCAN single point, 10 runs: from 12 s (68 atoms, 9 k-points, cell with vacuum) to 84 s (204 atoms, 4 k-points, cell with vacuum) on 16 vCPUs (AMD EPYC), summing to 5.5 min.", "r²SCAN single point, 2 runs (34 atoms): 18 s (30 k-points) and 22 s (36 k-points) on 4 vCPUs (AMD EPYC).", "r²SCAN single point with band energies, 3 runs (cell with vacuum): from 76 s (102 atoms, 6 k-points, bands at 17 k-points) to 3.8 min (204 atoms, 4 k-points, bands at 14 k-points) on 16 vCPUs (AMD EPYC), summing to 6.5 min.", "r²SCAN single point with band energies (34 atoms, 3×3×3 k-mesh, bands at 1 k-point): 11 s on 4 vCPUs (AMD EPYC).", "HSE06 single point with band energies (34 atoms, 3×3×3 k-mesh, bands at 1 k-point): 26 s on 16 vCPUs (AMD EPYC).", "HSE06 single point, 3 runs (cell with vacuum): from 74 s (68 atoms, 4 k-points) to 3.1 min (136 atoms, 2 k-points) on 16 vCPUs (AMD EPYC), summing to 5.7 min.", "Together these used 20 vCPU-hours.", "These runs were for 3 cuts of its faces together."]}}